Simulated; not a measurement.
{"formula": "Cu3VTe4", "space_group": "P-43m", "property": "point defect", "of": {"defect": "interstitial V"}, "method": {"name": "r²SCAN+rVV10 supercell at one k-point, searched from several starting structures in PBEsol, corrected for its size, and set against HSE06's band edges", "program": "VASP 6.6.1, with our DFT code for the band edges and the permittivity, and pydefect 0.10.1 for the correction", "known_error": "This sort of defect wasn't checked systematically, but donors' levels deeper than 0.1 eV were 0.4 eV from measured ones on average, and anion vacancies' 0.6 eV; formation energies were 0.5 eV off for Schottky and Frenkel pairs, nearly all in halides, and a like calculation of neutral oxygen vacancies was 0.8 eV off."}, "notes": ["Charges from +3 to −1 were calculated, in a supercell of 48 atoms whose images lie 10.1 Å apart. There, at one mean-value k-point, away from Γ, VASP relaxed 24 defect structures with PBEsol, and then, with r²SCAN+rVV10, the best at each charge that the defect held. A relaxation stops, often at its first step in the second functional, once it is predicted to gain under 4 meV more in the first or 8 meV in the second, and that gain is counted. One that runs out of steps may have up to 50 meV left. The size correction (after Kumagai and Oba) uses a static permittivity of 11.4.", "The remaining notes are on the crystal's structure and ground state.", "r²SCAN+rVV10 puts Cu's and Ag's filled d levels too high, so such a compound's gap is typically 0.6 to 1.1 eV too narrow, and can close."], "caution": "Some of these results are doubtful; see the notes after them.", "structure": {"cell": {"a": 5.846}, "sites": [["Cu", "3c", 0, 0.5, 0.5], ["V", "1b", 0.5, 0.5, 0.5], ["Te", "4e", 0.2467, 0.2467, 0.2467]], "relaxed_in": "r²SCAN+rVV10", "starting_structure": "a calculated one from the Materials Project"}, "values": {"host_band_gap_eV": 1.1, "stable_charges": [2, 1, 0, -1], "further_charges_may_be_stable": true, "transition_levels": [{"charges": "+2/+1", "above_valence_band_eV": 0.18, "below_conduction_band_eV": 0.92}, {"charges": "+1/0", "above_valence_band_eV": 0.6, "below_conduction_band_eV": 0.5}, {"charges": "0/-1", "above_valence_band_eV": 0.82, "below_conduction_band_eV": 0.28}], "formation_energy_with_fermi_level_at_valence_band_top_eV": {"+3": 1.5, "+2": 0.66, "+1": 0.84, "0": 1.44, "-1": 2.27}, "formation_energy_with_fermi_level_in_mid_gap_eV": 1.39, "growth_for_these_energies": {"favours_the_defect": "most", "chemical_potentials_from_elements_at_0_K_eV": {"V": -1.07}, "in_equilibrium_with": ["elemental Cu", "solid VTe₂ (structure by analogy)"]}, "opposite_growth": {"chemical_potentials_from_elements_at_0_K_eV": {"V": -1.8}, "in_equilibrium_with": ["elemental Te", "solid CuTe from the Materials Project"], "adds_to_formation_energy_eV": 0.73}, "unpaired_electrons": {"+2": 3, "+1": null, "0": null, "-1": null}, "capture_of_a_carrier": {"charge_before": 0, "captures": "hole", "zero_phonon_line_eV": 0.6, "relaxation_energy_eV": 0.08, "mean_phonon_energy_meV": null, "huang_rhys_factor": null, "classical_barrier_to_nonradiative_capture_eV": null, "emission_peak_if_radiative_eV": 0.52, "emission_width_at_300_K_eV": 0.15}}, "ground_state": {"method": "r²SCAN+rVV10", "program": "our DFT code", "energy_above_hull_meV_per_atom": 0, "magnetic_order": "none"}, "notes_on_the_results": {"notes": ["Aligned by the mean electrostatic potential, HSE06's valence-band top lies 0.32 eV below r²SCAN+rVV10's, and its conduction-band bottom 0.05 eV above r²SCAN+rVV10's, whose gap is 0.72 eV with the supercell's settings. These values leave out spin–orbit coupling, which narrows the ground state's gap by 0.09 eV. Unless it is said below, a deep level stays put while those edges move, so its depth changes by that edge's shift.", "At a charge of +2, with three unpaired electrons and 51% of the atoms' spin on one V, it has 3 Cu at 2.66 Å, 1 V at 2.70 Å and 6 Te at 2.85 to 3.01 Å. At a charge of +1, with two unpaired electrons and 62% of the atoms' spin on two V, it has 1 V at 2.57 Å, 3 Cu at 2.63 Å and 6 Te at 2.92 Å. At a charge of 0, with one unpaired electron and 68% of the atoms' spin on two V, it has 1 V at 2.60 Å, 3 Cu at 2.63 Å and 6 Te at 2.90 to 2.94 Å. At a charge of −1, with four unpaired electrons and 80% of the atoms' spin on five V, it has 1 V at 2.56 Å, 3 Cu at 2.64 Å and 6 Te at 2.87 to 2.96 Å.", "From its element at 0 K, whatever else that would form, it costs 1.07 eV less.", "At a charge of 0 the defect can capture a hole from the valence-band top, which frees 0.60 eV. The atoms then move, by 1.5 amu^½ Å in mass-weighted distance, and give 0.08 eV to phonons, so the emission peaks at 0.52 eV. They relax too little within the cell for the phonons' energy to be told from noise, but by a classical estimate the band is 0.15 eV wide at half its height at 300 K. As it came, that energy is 19 meV, for a Huang–Rhys factor of 4.0, which is only for information. The two states' parabolas cross 0.87 eV up, which is the classical barrier to capture without light. Any error in HSE06's gap passes into these energies. This isn't the light of a transition within V's own d or f shells, which wasn't calculated. With so little relaxation the barrier can't be told from noise either. In our tests in GaN, this method's emission peaks were 0.15 to 0.9 eV too low.", "Where V has a partly filled d or f shell, its levels are less sure, since r²SCAN misplaces such a shell. The spin isn't settled, since with four unpaired electrons the charge of +1 lies only about 0.12 eV higher than with two; and with three unpaired electrons the charge of 0 lies only about 0.03 eV higher than with one; and with two unpaired electrons the charge of −1 lies only about 0.01 eV higher than with four. At a charge of +3 a state with four unpaired electrons lay lowest in PBEsol, but had some of its charge in a band. So the one that was kept, with no unpaired electrons, may be an excited state, and that charge more stable than it seems. That near the valence-band top, and at so high a charge, (+2/+1) may not lie in the gap at all, given the error of the correction for the cell's size.", "At a charge of +3, where it isn't stable, the last carriers may be the band's own, which only so small a cell holds near the defect. The size correction reaches 1.5 eV, so the energy at a charge of +3 is less sure. The level (+2/+1) lies inside r²SCAN's own valence band, and would leave the gap if it moved with that edge to HSE06's. The charge 0 is stable by only 0.11 eV, which is within this method's error, so it may not be stable at all. Only its likeliest places were calculated, so a lower one may have been missed. Only the nearest neighbours are listed, so longer bonds may be left out."]}, "run_times": {"this_property": ["Our DFT code, r²SCAN single point, 2 runs (8 atoms): 5 s (54 k-points) and 9 s (256 k-points) on 4 vCPUs (Intel Xeon).", "Our DFT code, r²SCAN single point with band energies (8 atoms, 108 k-points, bands at 51 k-points): 8 s on 16 vCPUs (Intel Xeon).", "Our DFT code, r²SCAN single point with band energies, 2 runs (8 atoms): 7 s (108 k-points, bands at 44 k-points) and 7 s (5×5×5 k-mesh, bands at 4 k-points) on 4 vCPUs.", "Our DFT code, HSE06 single point with band energies (8 atoms, 5×5×5 k-mesh, bands at 4 k-points): 96 s on 16 vCPUs (AMD EPYC).", "Our DFT code, HSE06 single point (8 atoms, 5×5×5 k-mesh): 23 s on 16 vCPUs (AMD EPYC).", "Our DFT code, r²SCAN DFPT Γ-point phonons, permittivity and Born charges with their ground state (8 atoms, 108 k-points, further k-points of its own for the field's response): 1.8 min on 4 vCPUs (Intel Xeon 6975P-C).", "pydefect, finite-size charge corrections, 32 runs: 2 to 4 s each on 4 vCPUs, summing to 86 s.", "Its runs, timed or not, include those on the perfect crystal, and any on an element, but not those behind its hull of competing phases."]}}